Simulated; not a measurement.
{"formula": "NbO", "space_group": "Pm-3m", "property": "electron–phonon coupling and superconductivity", "method": {"name": "Harmonic phonons and their coupling to the electrons by linear response in r²SCAN, without spin–orbit coupling, and then the isotropic Eliashberg equations, with an assumed μ* of 0.13, the conventional value (arXiv:cond-mat/9604124), which we take at the phonons' root mean square energy", "program": "dft", "known_error": "In our tests on 39 superconductors it gave 0.3 to 5.5 times the measured transition temperature, and typically 1.3 times, on 20 its λ was typically 1.5 times the value inferred from experiment, and a few metals that hardly superconduct, or don't, got transitions of up to 12 K."}, "notes": ["The mesh of phonons stands for a supercell 13 Å wide. The electrons' smearing of 0.4 eV, with which the phonons were calculated, can hide a weak charge-density wave. For the sums over the Fermi surface, the phonons and their coupling were interpolated onto a much denser mesh.", "Our own script gets the gap at 0 K, which is Δ and not 2Δ, from the isotropic transition by Mitrović's fit, the coherence length from that gap, and the penetration depth from λ and the plasma energy, as means over directions for a crystal without defects."], "structure": {"cell": {"a": 4.217}, "sites": [["Nb", "3c", 0, 0.5, 0.5], ["O", "3d", 0.5, 0, 0]], "relaxed_in": "r²SCAN", "starting_structure": "a measured one from the Crystallography Open Database"}, "values": {"electron_phonon_coupling_lambda": 0.52, "lambda_by_the_element_that_moves": {"Nb": 0.42, "O": 0.11}, "three_lowest_branches_share_of_lambda_percent": 28, "most_strongly_coupled_share_of_the_zone_that_gives_half_of_lambda_percent": 44, "superconducting_temperature_K": 2.4, "superconducting_temperature_at_other_mu_star_K": {"0.10": 3.9, "0.16": 1.3}, "superconducting_temperature_anisotropic_K": 3.2, "superconducting_temperature_by_mcmillans_formula_K": 2.6, "superconducting_temperature_by_allen_and_dynes_formula_K": 2.7, "superconducting_gap_meV": 0.36, "gap_spread_percent": 100, "london_penetration_depth_nm": 45, "coherence_length_nm": 240, "sommerfeld_coefficient_with_phonon_enhancement_mJ_per_K2_per_mol_of_formula_units": 2.5, "states_of_both_spins_at_fermi_level_per_eV_per_atom": 0.34, "plasma_energy_eV": 5.4, "root_mean_square_fermi_speed_1e6_m_per_s": 0.63, "coupling_weighted_logarithmic_mean_phonon_energy_meV": 25, "coupling_weighted_root_mean_square_phonon_energy_meV": 30, "lambda_times_mean_square_phonon_energy_meV2": 480, "phonon_energy_below_which_half_of_lambda_lies_meV": 22, "highest_phonon_energy_meV": 78}, "measured": ["The measured resistivity is 21 μΩ cm, at room temperature, on a single crystal (quoted by Rimal et al., arXiv:2508.10885, 2025).", "The measured superconducting critical temperature is 1.61 K, by specific heat (Okaz and Keesom, Physical Review B, 1975).", "Another published value of the superconducting critical temperature is about 1.4 K, on a bulk sample (quoted by Yoshimatsu et al., Scientific Reports, 2017).", "A measured resistivity includes scattering by defects, and in a magnet by spins.", "Measured: Sommerfeld coefficient 1.24 mJ/(K²·mol of atoms) (ordered defect NaCl).", "Measured: superconducting temperature 1.25 K (NaCl type with ordered vacancies, broad transition).", "Measured: superconducting temperature 1.25 K (NaCl structure)."], "ground_state": {"method": "r²SCAN", "program": "dft", "energy_above_hull_meV_per_atom": 0, "magnetic_order": "none"}, "notes_on_the_results": {"notes": ["The anisotropic transition temperature is from equations that let the gap vary over the Fermi surface, and follow the density of states away from the Fermi level. At a quarter of that temperature, the middle 90% of the states at the Fermi level have gaps of 0.17 to 0.62 meV, a spread of 103% of their mean.", "With an eighth of the points on the mesh for the Fermi surface, λ comes out within 1%, and the transition 0.1 K higher. The full mesh's density of states is within 3% of the converged one. The phonons' own mesh wasn't refined. The phonons were calculated directly at none of the wavevectors that would double the primitive cell, so an instability there could be missed."]}, "run_times": {"this_property": ["r²SCAN single point, 2 runs (6 atoms): 4 s (128 k-points) and 5 s (1,372 k-points) on 4 vCPUs (Intel Xeon).", "r²SCAN relaxation (6 atoms, 500 k-points, 4 steps): 4 s on 4 vCPUs (Intel Xeon 6975P-C).", "r²SCAN DFPT electron–phonon coupling with its ground state, Boltzmann resistivity and Eliashberg equations (6 atoms, 9×9×9 k-mesh, 3×3×3 q-mesh, 24×24×24 fine k- and q-mesh): 29 min on 16 vCPUs (AMD EPYC).", "Together these used 7.7 vCPU-hours."]}}